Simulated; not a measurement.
{"formula": "Cs2NaAlF6", "space_group": "R-3m", "property": "dielectric response", "method": {"name": "r²SCAN perturbation theory, at 0 K", "program": "dft", "known_error": "In our tests against measurements, in r²SCAN, electronic permittivities of main-group and closed-shell compounds were typically 4% too high (65 crystals), and static ones under 20 were 4% off (85, mostly measured at room temperature)."}, "notes": ["The indices and the reflectance, at normal incidence, hold well below the gap and above the vibrations, and the polarisability is by Clausius and Mossotti's relation. A single permittivity is a mean over directions, and the single index and the reflectance follow from the mean electronic permittivity. The principal indices are listed lowest first, and the birefringence is their spread.", "Tensors have x along a and y in the plane of a and b, and a Born tensor is that of the atom at its site's listed position, with a row for each direction of the field. An element's sites are numbered in the structure's order.", "The listed frequencies are harmonic, at Γ and transverse, with each degenerate set given once. Stability away from Γ wasn't calculated.", "The remaining notes are on the crystal's structure and ground state.", "The gap of a halide in r²SCAN is typically 25 to 35% too narrow, by our tests."], "caution": "The crystal's structure or ground state is in some doubt; see the notes after the results.", "values": {"static_permittivity": 6.09, "electronic_permittivity": 2.17, "ionic_permittivity": 3.93, "refractive_index": 1.47, "principal_refractive_indices": [1.466, 1.474, 1.474], "birefringence": 0.008, "reflectance_below_the_gap": 0.036, "electronic_polarisability_Å3_per_formula_unit": 10.9, "static_permittivity_tensor": [[5.99, 0, 0], [0, 5.99, 0], [0, 0, 6.31]], "electronic_permittivity_tensor": [[2.17, 0, 0], [0, 2.17, 0], [0, 0, 2.15]], "born_charges_e": [{"site": "Cs1", "mean": 1.35, "tensor": [[1.37, 0, 0], [0, 1.37, 0], [0, 0, 1.33]]}, {"site": "Cs2", "mean": 1.35, "tensor": [[1.38, 0, 0], [0, 1.38, 0], [0, 0, 1.29]]}, {"site": "Na", "mean": 1.11, "tensor": [[1.1, 0, 0], [0, 1.1, 0], [0, 0, 1.13]]}, {"site": "Al1", "mean": 2.8, "tensor": [[2.75, 0, 0], [0, 2.75, 0], [0, 0, 2.89]]}, {"site": "Al2", "mean": 2.83, "tensor": [[2.91, 0, 0], [0, 2.91, 0], [0, 0, 2.68]]}, {"site": "F1", "mean": -1.11, "tensor": [[-1.17, 0.06, 0.16], [0.06, -1.1, -0.09], [0.14, -0.08, -1.07]]}, {"site": "F2", "mean": -1.1, "tensor": [[-1.13, 0.06, -0.11], [0.06, -1.06, 0.06], [-0.11, 0.07, -1.1]]}], "infrared_active_frequencies_cm-1": [58, 68, 96, 104, 124, 151, 195, 208, 241, 248, 368, 377, 379, 411, 543, 557, 558, 624], "permittivity_that_each_adds": [0.04, 0.22, 0.65, 0.93, 0.61, 0.04, 0.46, 0.05, 0.3, 0.0, 0.08, 0.02, 0.03, 0.02, 0.25, 0.13, 0.09, 0.01], "other_optical_frequencies_cm-1": [58, 62, 81, 82, 103, 112, 121, 138, 198, 204, 220, 229, 304, 306, 314, 350, 368, 371, 520, 524], "highest_polar_longitudinal_frequency_cm-1": 636}, "structure": {"cell": {"a": 6.168, "c": 29.746}, "sites": [["Cs", "6c", 0, 0, 0.128], ["Cs", "6c", 0, 0, 0.2808], ["Na", "6c", 0, 0, 0.402], ["Al", "3a", 0, 0, 0], ["Al", "3b", 0, 0, 0.5], ["F", "18h", 0.1368, 0.8632, 0.4635], ["F", "18h", 0.1411, 0.8589, 0.035]], "relaxed_in": "r²SCAN", "starting_structure": "a measured one from the Crystallography Open Database"}, "ground_state": {"method": "r²SCAN", "program": "dft", "energy_above_hull_meV_per_atom": 0, "magnetic_order": "none"}, "notes_on_the_results": {"notes": ["Of the 3.93 that the ions add to the mean permittivity, 0.93 comes from the vibration at 104 cm⁻¹ (kinetic energy 48% F and 34% Cs), 0.65 from that at 96 cm⁻¹ (46% Cs and 37% F) and 0.61 from that at 124 cm⁻¹ (61% F, 26% Cs and 13% Al). The lowest vibration that adds 0.1 or more is at 68 cm⁻¹ (91% Cs), and adds 0.22. The polar vibrations' mean frequency, weighted by what each adds and taken over inverse squares, is 121 cm⁻¹.", "The lowest optical vibration's kinetic energy is 78% Cs and 17% F, and the highest one's 67% Al and 33% F.", "The structure's symmetry forbids piezoelectricity.", "The remaining notes are on the crystal's structure and ground state.", "Learned potentials relaxed some other structures of this formula and put them higher, and DFT didn't calculate them, so one may still be lower."]}, "run_times": {"this_property": ["r²SCAN DFPT Γ-point phonons, permittivity and Born charges with their ground state (20 atoms, 32 k-points, further k-points of its own for the field's response): 33 s on 16 vCPUs (AMD EPYC)."]}}